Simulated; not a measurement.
{"formula": "Al8SbAs7", "space_group": "F-43m", "property": "a dopant's or impurity's charge states, levels and formation energy", "of": {"defect": "interstitial F"}, "series": ["Guests between the atoms in Al8SbAs7 (F-43m)", "F between the atoms in different crystals"], "results": {"r²SCAN": {"method": {"name": "r²SCAN supercell at one k-point, searched from several starting structures in PBEsol, corrected for its size, and set against HSE06's band edges, with the energies of the states that are stable or nearly so from a larger supercell of 128 atoms at four k-points", "program": "VASP 6.6.1 for the supercells and the alignment of the band edges, and our DFT code for the host's permittivities, gap in HSE06 and competing phases, with our own scripts for the search, the relaxations and the size correction", "known_error": "As it's run here, against 10 measured levels of interstitials (all in Si or Ge), this method was 0.08 eV off on average, or 7% of the gap (18% at worst), where guessing mid-gap is 27% off. Any that it didn't find in the gap (2) count as at its edge. That passed our mark. The tests of the method as it's run here weren't blind: the calculation, and our rules for which values count, were refined after results on those cases had been seen, though nothing was fitted to them. Formation energies were checked only for 8 interstitial 3d metals in Si, and were 0.43 eV (16%) from measured ones on average, and mostly too low.", "formation_energies": "They are VASP's, all raised by 0.07 eV, which is our DFT code's difference from it on single points at a charge of −1, each with its own elements. That is because VASP's PAW files here are lighter."}, "values": {"host_band_gap_in_HSE06_eV": 1.65, "stable_charges": [1, -1], "further_charges_may_be_stable": true, "transition_levels": [{"charges": "+1/-1", "above_valence_band_eV": 0.22, "below_conduction_band_eV": 1.43}], "formation_energy_with_fermi_level_at_valence_band_top_eV": {"+1": 2.09, "0": 2.35, "-1": 2.53}, "formation_energy_with_fermi_level_in_mid_gap_eV": 1.7, "growth_for_these_energies": {"favours_the_defect": "most", "chemical_potentials_from_elements_at_0_K_eV": {"F": -4.99}, "in_equilibrium_with": ["the phases into which the crystal would decompose, in its place", "elemental Sb", "solid AlSb from the Materials Project", "solid AlF₃ from the Materials Project"]}}, "bader_charges": {"method": "Bader's partition of r²SCAN's density in our DFT code, on VASP's structures and spins, in units of e. They are usually much smaller than formal charges.", "by_the_cell's_charge": {"+1": {"guest": -0.9, "nearest_neighbours": [{"element": "Al", "count": 1, "mean_charge": 2.23, "in_the_perfect_crystal": 2.07}, {"element": "Sb", "count": 1, "mean_charge": -0.82, "in_the_perfect_crystal": -1.96}]}, "−1": {"guest": -1.01, "nearest_neighbours": [{"element": "Al", "count": 3, "mean_charge": 2.15, "in_the_perfect_crystal": 2.07}]}}}, "second_code": {"method": "Our DFT code repeated the stable states in r²SCAN as single points on VASP's structures and spins, with its own PAW files and its own energies of the elements. It then searched each for a lower electronic state, with the spin free and the atoms held. The structures, the band edges, any change in a larger supercell and any hydrogen-like estimate are taken from the first calculation, so those aren't checked.", "levels_above_valence_band": {"(+1/−1)": {"VASP_eV": 0.22, "dft_eV": 0.22, "difference_as_percent_of_the_gap": 0.1}}, "formation_energy_from_the_elements_in_mid_gap": {"VASP_eV": -3.35, "dft_eV": -3.28, "difference_as_percent": 2.1}, "search_by_charge": {"+1": "It found no state more than 0.05 eV lower.", "−1": "It found no state more than 0.05 eV lower."}}}, "HSE06": {"method": {"name": "HSE06 supercell at one k-point, with the atoms relaxed from where r²SCAN left them after a search in PBEsol, and corrected for its size, with r²SCAN's changes of energy in a larger supercell of 128 atoms at four k-points", "program": "Our DFT code, after the semilocal runs in VASP 6.6.1, with our own scripts for the search, the relaxations and the size correction", "known_error": "As it's run here, against 9 measured levels of interstitials (all in Si or Ge), this method was 0.13 eV off on average, or 12% of the gap (28% at worst), where guessing mid-gap is 26% off. Any that it didn't find in the gap (2) count as at its edge. That missed our pass mark, since it lacked over a fifth of the levels. It gave no value for 1 more. The tests of the method as it's run here weren't blind: the calculation, and our rules for which values count, were refined after results on those cases had been seen, though nothing was fitted to them."}, "values": {"host_band_gap_eV": 1.66, "stable_charges": [1, 0, -1], "transition_levels": [{"charges": "+1/0", "above_valence_band_eV": 0.15, "below_conduction_band_eV": 1.51, "doubt": "One of its states may have a widely spread carrier, so it is less sure"}, {"charges": "0/-1", "above_valence_band_eV": 0.28, "below_conduction_band_eV": 1.39, "doubt": "Its hole may be widely spread, which in so small a cell makes it too deep"}]}}, "DD-RSH-CAM": {"method": {"name": "DD-RSH-CAM supercell at one k-point, with the atoms relaxed from where r²SCAN left them after a search in PBEsol, and corrected for its size, with r²SCAN's changes of energy in a larger supercell of 128 atoms at four k-points", "program": "Our DFT code, after the semilocal runs in VASP 6.6.1, with our own scripts for the search, the relaxations and the size correction", "known_error": "As it's run here, against 9 measured levels of interstitials (all in Si or Ge), this method was 0.23 eV off on average, or 20% of the gap (54% at worst), and mostly too high, where guessing mid-gap is 26% off. Any that it didn't find in the gap (2) count as at its edge. That missed our pass mark, since it lacked over a fifth of the levels. It gave no value for 1 more. The tests of the method as it's run here weren't blind: the calculation, and our rules for which values count, were refined after results on those cases had been seen, though nothing was fitted to them."}, "values": {"host_band_gap_eV": 1.78, "stable_charges": [1, 0, -1], "transition_levels": [{"charges": "+1/0", "above_valence_band_eV": 0.19, "below_conduction_band_eV": 1.6, "doubt": "One of its states may have a widely spread carrier, so it is less sure"}, {"charges": "0/-1", "above_valence_band_eV": 0.46, "below_conduction_band_eV": 1.33, "doubt": "One of its states may have a widely spread carrier, so it is less sure"}]}}}, "agreement": "The functionals r²SCAN, HSE06 and DD-RSH-CAM agree that this defect can turn positive (a donor level) or negative (an acceptor level), but not on its charges: in r²SCAN it is stable at a charge of +1 and −1; in HSE06 and DD-RSH-CAM at +1, 0 and −1. A level counts here however deep it is, and needn't dope the crystal. Further charges may be stable in r²SCAN. Of the levels that can be compared, (0/−1) differs most: HSE06 and DD-RSH-CAM put it 17% and 26% of the way up their gaps, and differ by 9% of the gap. These results aren't independent: the hybrids start from r²SCAN's structures and spins, or from each other's, and try no other charge, and r²SCAN takes HSE06's band edges.", "formation_energy_from_the_elements_in_mid_gap": {"about": "The guest comes from its element at 0 K, and any atom that it replaces returns to its own, so no compound limits their chemical potentials. The Fermi level is in the middle of HSE06's gap, and each method has its own lowest charge there. The elements have r²SCAN's structures and magnetic orders in each method, but for weak moments and moves worth under 0.05 eV, and any change that r²SCAN found in a larger supercell is added in each. Unless it's noted otherwise, the r²SCAN and rev-vdW-DF2 values are VASP's, shifted by our DFT code's difference from it on single points in r²SCAN. The HSE06 value comes from the same code and supercells as its levels, with no dispersion forces. The rev-vdW-DF2 value comes from single points in VASP on r²SCAN's structures and spins, at each charge within 0.5 eV of the lowest in r²SCAN. HSE06's and rev-vdW-DF2's formation energies haven't been checked against measurements.", "r²SCAN": {"program": "VASP, shifted towards our DFT code", "charge": -1, "energy_eV": -3.28}, "HSE06": {"program": "our DFT code", "charge": -1, "energy_eV": -3.09, "by_charge_with_fermi_level_at_valence_band_top_eV": {"+1": -2.69, "0": -2.53, "−1": -2.26}}, "rev-vdW-DF2": {"program": "VASP, shifted towards our DFT code", "charge": -1, "energy_eV": -3.26}, "agreement": {"on_the_sign": "they agree", "spread_eV": 0.19, "spread_as_percent_of_the_mean_size": 6}}, "explaining_quantities": {"about": "These are for the first supercell, and the charges that came out stable, except those whose energy is only an estimate. Each functional relaxes from the last one's structure, and stops once it's predicted to gain under 8 meV more (16 in r²SCAN, after its first step), so distances may be a few hundredths of an Å off its own minimum, or still the last one's. One k-point can split bonds that should be equal, by as much as 6% for a soft centre in a narrow gap, and so a splitting of that size doesn't show a real distortion. A guest's move off its site may be false too. Orbitals are Kohn–Sham ones at the supercell's one k-point, which misses the band edges, and count from that functional's own valence-band top with no correction for the cell's charge, so they aren't transition levels. The nearest atoms needn't all be bonded.", "host_band_edges_on_r²SCAN's_structure_with_the_mean_potentials_aligned": {"r²SCAN": {"valence_band_top_eV": 0.0, "conduction_band_bottom_eV": 1.37}, "HSE06": {"valence_band_top_eV": -0.25, "conduction_band_bottom_eV": 1.4}}, "host_static_permittivity_in_r²SCAN_principal_values": [10.5, 10.5, 10.5], "r²SCAN": {"moments_and_shares": "within VASP's atomic spheres", "by_charge": {"+1": {"nearest_atoms_Å": {"Al": [1.75, 3.13], "Sb": [2.13], "As": [2.92]}, "largest_move_of_a_host_atom_Å": 0.74, "the_cell's_moment_μB": 0, "highest_filled_orbital": {"eV": -0.23, "percent_on_the_guest": 0}, "lowest_empty_orbital": {"eV": 1.55, "percent_on_the_guest": 10}}, "-1": {"no_atom_moved_in_this_functional": true, "nearest_atoms_Å": {"Al": [2.03, 2.14, 2.15, 2.57]}, "largest_move_of_a_host_atom_Å": 0.27, "the_cell's_moment_μB": 0, "highest_filled_orbital": {"eV": -0.04, "percent_on_the_guest": 0}, "lowest_empty_orbital": {"eV": 2.01, "percent_on_the_guest": 1}}}}, "HSE06": {"moments_and_shares": "Hirshfeld's and Voronoi's, in our DFT code", "by_charge": {"+1": {"nearest_atoms_Å": {"Al": [1.74, 3.14], "Sb": [2.12], "As": [2.93]}, "largest_move_of_a_host_atom_Å": 0.75, "the_cell's_moment_μB": 0, "highest_filled_orbital": {"eV": -0.24, "percent_on_the_guest": 0}, "lowest_empty_orbital": {"eV": 1.92, "percent_on_the_guest": 7}}, "0": {"nearest_atoms_Å": {"Al": [1.94, 2.04, 2.29, 2.59]}, "largest_move_of_a_host_atom_Å": 0.34, "the_cell's_moment_μB": 1, "moment_on_the_guest_μB": 0.0, "highest_filled_orbital": {"eV": -0.09, "percent_on_the_guest": 0}, "lowest_empty_orbital": {"eV": 0.36, "percent_on_the_guest": 0}}, "-1": {"no_atom_moved_in_this_functional": true, "nearest_atoms_Å": {"Al": [2.04, 2.15, 2.15, 2.57]}, "largest_move_of_a_host_atom_Å": 0.27, "the_cell's_moment_μB": 0, "highest_filled_orbital": {"eV": -0.07, "percent_on_the_guest": 0}, "lowest_empty_orbital": {"eV": 2.33, "percent_on_the_guest": 1}}}}, "DD-RSH-CAM": {"moments_and_shares": "Hirshfeld's and Voronoi's, in our DFT code", "by_charge": {"+1": {"nearest_atoms_Å": {"Al": [1.73, 3.14], "Sb": [2.11], "As": [2.93]}, "largest_move_of_a_host_atom_Å": 0.74, "the_cell's_moment_μB": 0, "highest_filled_orbital": {"eV": -0.24, "percent_on_the_guest": 0}, "lowest_empty_orbital": {"eV": 2.06, "percent_on_the_guest": 6}}, "0": {"nearest_atoms_Å": {"Al": [1.83, 1.89, 2.44, 2.71]}, "largest_move_of_a_host_atom_Å": 0.41, "the_cell's_moment_μB": 1, "moment_on_the_guest_μB": 0.0, "highest_filled_orbital": {"eV": -0.1, "percent_on_the_guest": 0}, "lowest_empty_orbital": {"eV": 0.59, "percent_on_the_guest": 0}}, "-1": {"nearest_atoms_Å": {"Al": [2.03, 2.14, 2.15, 2.57]}, "largest_move_of_a_host_atom_Å": 0.28, "the_cell's_moment_μB": 0, "highest_filled_orbital": {"eV": -0.05, "percent_on_the_guest": 0}, "lowest_empty_orbital": {"eV": 2.42, "percent_on_the_guest": 1}}}}}, "structure": {"host": {"relaxed_in": "r²SCAN", "relaxed_by": "our DFT code", "cell": {"a": 11.485}, "sites": [["Al", "16e", 0.13, 0.13, 0.13], ["Al", "16e", 0.6246, 0.6246, 0.6246], ["Sb", "4a", 0, 0, 0], ["As", "4b", 0.5, 0.5, 0.5], ["As", "24g", 0.5005, 0.25, 0.25]], "starting_structure": "an ordered model of a disordered alloy, made by putting other elements into a structure from the Materials Project or the Crystallography Open Database and relaxing it with the learned potential PET-OMat"}, "defect_in_r²SCAN": {"supercell_vectors_Å": [[0.0, 11.485, 0.0], [-11.485, 0.0, 0.0], [0.0, 0.0, 11.485]], "the_16_nearest_atoms_from_the_guest_by_charge_Å": {"+1": [["Al", 1.39, -0.63, -0.86], ["Sb", -0.5, 1.56, 1.35], ["As", -0.19, -1.93, -2.19], ["Al", -1.81, -0.38, 2.52], ["Al", -1.76, 2.73, -0.62], ["As", 2.67, -1.77, 0.86], ["As", 2.64, 1.11, -1.99], ["As", -3.01, -1.73, 0.86], ["Al", -1.61, -3.21, -0.59], ["As", -2.99, 1.08, -1.97], ["Al", -1.6, -0.35, -3.47], ["Al", 1.53, 2.65, 2.41], ["Al", 1.22, -3.21, 2.28], ["As", -0.19, -1.76, 3.73], ["Al", 1.22, 2.53, -3.46], ["As", -0.18, 3.98, -2.0]], "-1": [["Al", 1.12, 1.27, -1.12], ["Al", 1.16, -1.19, 1.34], ["Al", -1.35, -1.2, -1.17], ["Al", -1.49, 1.46, 1.49], ["As", -0.11, 0.07, -2.89], ["As", 2.9, 0.07, 0.11], ["As", -0.11, -2.92, 0.11], ["As", -0.13, 3.01, 0.13], ["As", -3.03, 0.09, 0.12], ["As", -0.12, 0.09, 3.03], ["Al", 4.24, -1.38, -1.34], ["Al", 1.34, -1.38, -4.24], ["Al", 1.34, -4.27, -1.34], ["Sb", 2.65, 2.85, -2.65], ["Al", -1.56, 1.52, -4.24], ["Al", 4.24, 1.52, 1.56]]}}}, "notes": {"on all the methods": ["Charges from +1 to −1 were calculated, in a supercell of 64 atoms whose images lie 11.5 Å apart. There, at one mean-value k-point, away from Γ, VASP relaxed 107 defect structures with PBEsol, and then, with r²SCAN, the best at each charge that the defect held. A relaxation stops, often at its first step in the second functional, once it is predicted to gain under 4 meV more in the first or 8 meV in the second (16 after its first step), and that gain is counted. One that runs out of steps may have up to 50 meV left. The size correction (after Kumagai and Oba) uses a static permittivity of 10.5. Of the structures in PBEsol, 72 began from random places, at charges of +1, 0 and −1, and 17 of these came to no usable end. An earlier best structure at each such charge was also relaxed further in PBEsol, towards a tolerance of 0.2 meV. Where PBEsol left other forms near the best there, the lowest few were relaxed in r²SCAN too. Last, four in PBEsol began from the best structure of a nearby charge. That stage, with its finds carried to nearby charges, lowered the first supercell's own state by 0.57 eV at +1. Since the first supercell's size can decide between close structures, one more of them, at a charge of −1, was relaxed in r²SCAN in a larger one too. No clearly lower state came of that.", "Only its likeliest places and some random ones were calculated, so a lower one may have been missed.", "A guest that takes a host atom's site, and leaves that atom between the others, can count as this defect too, but the search often misses such forms. The values aren't compared with those of the two as separate defects, which may cost less.", "Only the nearest neighbours are listed, so longer bonds may be left out.", "Every value leaves out spin–orbit coupling, which in r²SCAN narrows the host's gap by 0.13 eV (9%).", "The host was relaxed with its symmetry kept. On a coarser k-mesh that both codes took, VASP's gap with the supercell's PAW files differs from our DFT code's in HSE06 by +0.020 eV (+1.2%), and in DD-RSH-CAM by +0.085 eV (+4.8%). The conduction-band bottom is set by our DFT code's gap, so depths below it from VASP's cells would change by as much against VASP's own.", "DD-RSH-CAM's share of exact exchange comes from the electronic permittivity in r²SCAN, and wasn't made self-consistent. Fitted to the screening in the random-phase approximation on r²SCAN's bands, its inverse range is 1.18 Å⁻¹.", "The search can still miss a lower structure. In 91 settled defects of a random sample, twelve further random starting structures at each charge that they held lowered the least energy at some Fermi level by over 0.1 eV in 11, in r²SCAN's first supercell. The median of those falls was 0.4 eV (17% of the gap), and the largest 1.9 eV. Counting unstable charges too, 27 of 424 states fell by over 0.1 eV. This record's search had one more round than was tested there, and how often that still misses a structure wasn't measured.", "To scale any error here, 0.1 eV is 6% of this crystal's gap in HSE06. The tests and other runs of ours that the methods' notes cite mostly used earlier builds of the programs."], "on r²SCAN": ["Aligned by the mean electrostatic potential, HSE06's valence-band top lies 0.25 eV below r²SCAN's, and its conduction-band bottom 0.03 eV above r²SCAN's, whose gap is 1.37 eV with the supercell's settings. Unless it is said below, a deep level stays put while those edges move, so its depth changes by that edge's shift.", "With r²SCAN, VASP also relaxed the states that are stable or nearly so in a larger supercell, of 128 atoms whose images lie 16.2 Å apart, and corrected them likewise. That changed their energies by +0.12 eV at +1, −0.01 eV at 0 and +0.01 eV at −1. In that cell they and the perfect crystal were last relaxed with four k-points in place of one, which by itself changed their energies by up to 0.10 eV, except that a state with a trapped or a widely spread carrier kept one, and takes that change from a state without it. The results include those changes, while the structures and the relaxation that follows a capture are the first cell's. Any other charge takes the change of the nearest one that was repeated. Counting from the valence-band top, the first cell alone gave (+1/−1) at 0.28 eV.", "The level (+1/−1) takes more than one electron at once, but there the charge 0 lies 0.05 eV higher, so near that a negative U isn't shown.", "At a charge of −1, it has 3 Al at 2.03 to 2.15 Å. At a charge of +1, it has 1 Al at 1.75 Å and 1 Sb at 2.13 Å, and one Sb atom has moved 0.7 Å away from it.", "These energies put the crystal 20 meV per atom above its competing phases of other formulas, which is within the functional's error, so it is taken as level with them, which narrows the chemical potentials' range or fixes them. From its element at 0 K, whatever else that would form, it costs 4.99 eV less.", "The following capture's numbers are only for information, and aren't settled, since a carrier has a wide orbital, which so small a cell confines. At a charge of 0 the defect can capture an electron from the conduction-band bottom, which frees 1.48 eV. The atoms then move, by 1.4 amu^½ Å in mass-weighted distance. Any error in HSE06's gap passes into these energies. This capture is at the level (0/−1), 0.17 eV above the valence-band top and 1.48 eV below the conduction-band bottom. That isn't among the levels above, since the state at a charge of 0 misses being stable by 0.05 eV where it comes nearest. In that state, with one unpaired electron and 48% of the atoms' spin on two Sb and one As, it has 3 Al at 1.94 to 2.28 Å.", "F₂ is taken as no richer than at 1000 K and 1 bar, and all else is at 0 K.", "The chemical potentials rest on energies at 0 K in r²SCAN, by our DFT code, of the elements, the host and any competing phases, each relaxed within its symmetry and searched for lower magnetic states in small cells. Those phases were picked from lists of known and predicted crystals by earlier calculations and learned potentials' estimates, so one may have been missed. Unmeasured cells that seem to be only the host with a little of the guest weren't counted."], "on HSE06": ["Our DFT code then relaxed the perfect cell and three of the defect's structures in HSE06, on the same lattice. The perfect cell's atoms moved by up to 0.01 Å, which gained 0.00 eV, and the defect's structures were given the same moves beforehand. The valence-band top and the gap of 1.66 eV are HSE06's by our DFT code for the crystal's own cell, whose atoms were relaxed likewise, but on a k-mesh and with its symmetry kept. That widened the gap by 0.01 eV.", "A carrier is widely spread in the hybrid. In so small a cell such a hole's exchange with itself and the size correction tend to make its level too deep, and it may really be shallow.", "At each structure's end our DFT code searched for a lower electronic state, with the net spin free. The atoms were held in that search, so it can miss a state that is lower only once they have moved. For the states that count it found none more than 0.03 eV lower.", "With r²SCAN, VASP also relaxed the states that are stable or nearly so in a larger supercell, of 128 atoms whose images lie 16.2 Å apart, and corrected them likewise. That changed their energies by +0.12 eV at +1, −0.01 eV at 0 and +0.01 eV at −1. In that cell they and the perfect crystal were last relaxed with four k-points in place of one, which by itself changed their energies by up to 0.10 eV, except that a state with a trapped or a widely spread carrier kept one, and takes that change from a state without it. HSE06 wasn't run in that cell, and its energies at those charges are given the same changes. Any other charge takes the change of the nearest one that was repeated.", "As the Fermi level rises through the gap, the defect's charge goes from +1 to 0, then −1. (+1/0) lies 0.15 eV above the valence-band top and 1.51 eV below the conduction-band bottom. (0/−1) lies 0.28 eV above the valence-band top and 1.39 eV below the conduction-band bottom.", "Counting from the valence-band top, the study from r²SCAN's energies, in HSE06's gap of 1.65 eV on r²SCAN's structure, has (+1/−1) at 0.22 eV.", "At a charge of −1, it has 3 Al at 2.04 to 2.15 Å. At a charge of 0, with one unpaired electron and 50% of the atoms' spin on two Sb and one As, it has 3 Al at 1.94 to 2.29 Å. At a charge of +1, it has 1 Al at 1.74 Å and 1 Sb at 2.12 Å, and one Sb atom has moved 0.7 Å away from it.", "The defect's own relaxation in HSE06 gained 0.01 eV at +1, 0.01 eV at 0 and 0.00 eV at −1. At a charge of 0 a carrier has a wide orbital, which in so small a cell gains up to 0.09 eV too much by exchange with itself, so it may be bound that much less.", "The following capture's numbers are only for information, and aren't settled, since a carrier has a wide orbital, which so small a cell confines. At a charge of 0 the defect can capture an electron from the conduction-band bottom, which frees 1.39 eV. The atoms then move, by 1.5 amu^½ Å in mass-weighted distance, and give 0.16 eV to phonons, so the emission peaks at 1.22 eV. Of that relaxation, 0.02 eV is the correction for the cell's size, mostly for the ions' polarisation beyond it. The motion and its forces are only those within the cell. By the forces that set off that motion, the phonons' mean energy is 38 meV, and so the Huang–Rhys factor is 4.3. That makes the band 0.18 eV wide at half its height in the cold, and 0.23 eV at 300 K. The two states' parabolas cross 2.3 eV up, which is the classical barrier to capture without light. Any error in HSE06's gap passes into these energies.", "The charge 0 is stable by only 0.07 eV, which is within this method's error, so it may not be stable at all."], "on DD-RSH-CAM": ["Our DFT code then relaxed the perfect cell and three of the defect's structures in DD-RSH-CAM, on the same lattice. The perfect cell's atoms moved by up to 0.01 Å, which gained 0.00 eV, and the defect's structures were given the same moves beforehand. The valence-band top and the gap of 1.78 eV are DD-RSH-CAM's by our DFT code for the crystal's own cell, whose atoms were relaxed likewise, but on a k-mesh and with its symmetry kept. That hardly changed the gap. DD-RSH-CAM's share of exact exchange falls from 100% at short range to 12% at long range, which is the inverse of the crystal's electronic permittivity, and is half way between at 0.4 Å.", "At each structure's end our DFT code searched for a lower electronic state, with the net spin free. The atoms were held in that search, so it can miss a state that is lower only once they have moved. For the states that count it found none more than 0.03 eV lower.", "With r²SCAN, VASP also relaxed the states that are stable or nearly so in a larger supercell, of 128 atoms whose images lie 16.2 Å apart, and corrected them likewise. That changed their energies by +0.12 eV at +1, −0.01 eV at 0 and +0.01 eV at −1. In that cell they and the perfect crystal were last relaxed with four k-points in place of one, which by itself changed their energies by up to 0.10 eV, except that a state with a trapped or a widely spread carrier kept one, and takes that change from a state without it. DD-RSH-CAM wasn't run in that cell, and its energies at those charges are given the same changes. Any other charge takes the change of the nearest one that was repeated.", "As the Fermi level rises through the gap, the defect's charge goes from +1 to 0, then −1. (+1/0) lies 0.19 eV above the valence-band top and 1.60 eV below the conduction-band bottom. (0/−1) lies 0.46 eV above the valence-band top and 1.33 eV below the conduction-band bottom.", "Counting from the valence-band top, the study from r²SCAN's energies, in HSE06's gap of 1.7 eV, has (+1/−1) at 0.22 eV. That puts (+1/−1) 1.43 eV below HSE06's conduction-band bottom.", "At a charge of −1, it has 3 Al at 2.03 to 2.15 Å. At a charge of 0, with one unpaired electron and 52% of the atoms' spin on two Sb and one As, it has 2 Al at 1.83 to 1.89 Å. At a charge of +1, it has 1 Al at 1.73 Å and 1 Sb at 2.11 Å, and one Sb atom has moved 0.7 Å away from it.", "The defect's own relaxation in DD-RSH-CAM gained 0.04 eV at +1, 0.09 eV at 0 and 0.02 eV at −1. At a charge of 0 a carrier has a wide orbital, which in so small a cell gains up to 0.19 eV too much by exchange with itself, so it may be bound that much less.", "The following capture's numbers are only for information, and aren't settled, since a carrier has a wide orbital, which so small a cell confines. At a charge of 0 the defect can capture an electron from the conduction-band bottom, which frees 1.33 eV. The atoms then move, by 2.8 amu^½ Å in mass-weighted distance, and give 0.13 eV to phonons, so the emission peaks at 1.19 eV. Of that relaxation, 0.02 eV is the correction for the cell's size, mostly for the ions' polarisation beyond it. The motion and its forces are only those within the cell. By the forces that set off that motion, the phonons' mean energy is 47 meV, and so the Huang–Rhys factor is 2.8. That makes the band 0.19 eV wide at half its height in the cold, and 0.22 eV at 300 K. The two states' parabolas cross 2.7 eV up, which is the classical barrier to capture without light. Any error in DD-RSH-CAM's gap passes into these energies."]}, "run_times": ["HSE06 single point, with a search for lower states, in our DFT code, 2 runs (64 to 65 atoms): 173 to 947 s each on 8 vCPUs (AMD EPYC, Intel Xeon).", "HSE06 relaxation, with a search for lower states, in our DFT code, 5 runs (64 to 65 atoms): 316 to 2,560 s each on 8 vCPUs (AMD EPYC, Intel Xeon).", "HSE06 band edges of the host in our DFT code, 2 runs (16 atoms): 31 to 32 s each on 16 vCPUs (AMD EPYC).", "HSE06 relaxation of the host's own cell in our DFT code (16 atoms): 30 s on 8 vCPUs (AMD EPYC).", "DD-RSH-CAM single point, with a search for lower states, in our DFT code, 2 runs (64 to 65 atoms): 321 to 530 s each on 8 vCPUs (AMD EPYC, Intel Xeon).", "DD-RSH-CAM relaxation, with a search for lower states, in our DFT code, 5 runs (64 to 65 atoms): 452 to 8,120 s each on 8 vCPUs (AMD EPYC, Intel Xeon).", "DD-RSH-CAM band edges of the host in our DFT code (16 atoms): 56 s on 16 vCPUs (AMD EPYC).", "DD-RSH-CAM relaxation of the host's own cell in our DFT code (16 atoms): 45 s on 8 vCPUs (AMD EPYC).", "HSE06 single point of a reference in our DFT code (2 atoms): 5 s on 8 vCPUs (AMD EPYC).", "r²SCAN single point, with a search for lower states, in our DFT code, 3 runs (64 to 65 atoms): 65 to 149 s each on 8 vCPUs (Intel Xeon).", "r²SCAN single point of a reference in our DFT code (2 atoms): 5 s on 8 vCPUs (AMD EPYC)."]}